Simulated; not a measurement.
{"formula": "Zr2Se3", "space_group": "C2/c", "property": "plasma frequency and Fermi velocity", "method": {"name": "r²SCAN", "program": "The DFT code and BoltzTraP2 26.3.1", "known_error": "In our tests on 28 metals, its plasma frequencies missed the measured ones by 13% in the median and were mostly too high, most of all in the magnets Fe and FeSn, at 1.7 and 2.6 times the measured."}, "notes": ["BoltzTraP2 interpolated the bands from 654 irreducible k-points. The sums over the Fermi surface are at 300 K, without spin–orbit coupling. The plasma frequency is Drude's, unscreened. All electrons are taken to have one mean free path λ, which isn't calculated. Correlations that make electrons heavier are left out.", "The remaining notes are on the crystal's structure and ground state.", "The crystal lies 49 meV per atom above another structure of this formula, one built by analogy with a form of Hf₂Se₃, in space group Cc."], "structure": {"cell": {"a": 6.598, "b": 11.388, "c": 6.534, "beta": 109.56}, "sites": [["Zr", "4e", 0, 0.2477, 0.25], ["Zr", "4e", 0, 0.9191, 0.25], ["Se", "4c", 0.25, 0.25, 0], ["Se", "8f", 0.2363, 0.4208, 0.5029]], "relaxed_in": "r²SCAN", "starting_structure": "a calculated one from the Alexandria database"}, "values": {"plasma_frequency_eV": 3.92, "rms_fermi_velocity_1e5_m_per_s": 5.53, "resistivity_times_mean_free_path_1e-16_ohm_m2": 18.8, "lowest_plasma_frequency_eV": 2.39, "highest_plasma_frequency_eV": 4.97, "resistivity_times_mean_free_path_along_best_axis_1e-16_ohm_m2": 12.1, "resistivity_times_mean_free_path_along_worst_axis_1e-16_ohm_m2": 47.3}, "ground_state": {"method": "r²SCAN", "program": "dft", "energy_above_hull_meV_per_atom": 49, "magnetic_order": "none"}, "notes_on_the_results": {"notes": ["The plasma frequency is 4.97 eV at 18° from the normal to the ab plane, 3.98 along b and 2.39 at 18° from a, with a root mean square of 3.92. On their own k-mesh, these sums have 0.45 states per eV and atom at the Fermi level.", "The resistivity times λ is 12.1 × 10⁻¹⁶ Ω m² at 19° from the normal to the ab plane, 18.0 along b and 47.3 at 19° from a, with a harmonic mean of 18.8."]}, "run_times": {"this_property": ["r²SCAN single point with band energies, 5 runs (10 atoms, 6×6×6 k-mesh): from 11 s (bands at 94 k-points) to 27 s (bands at 654 k-points) on 16 vCPUs (AMD EPYC), summing to 1.7 min.", "BoltzTraP2, band interpolation and Boltzmann transport, 3 runs (10 atoms): from 4 s (4 bands, 94 irreducible k-points) to 7 s (4 bands, 654 irreducible k-points) on 4 vCPUs (AMD EPYC), summing to 16 s.", "Together these used 28 vCPU-minutes."]}}